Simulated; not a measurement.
{"formula": "BaTe", "space_group": "P6_3/mmc", "property": "point defect", "of": {"defect": "Sb on Te's site"}, "method": {"name": "DD-RSH-CAM supercell at one k-point, with the atoms held where r²SCAN+rVV10 left them after a search in PBEsol, and corrected for its size", "program": "VASP 6.6.1, with our DFT code for the band gap and the permittivities, and pydefect 0.10.1 for the correction", "known_error": "Four deep acceptors' levels were 0.4 to 1.2 eV deeper than measured."}, "notes": ["Charges from +3 to −1 were calculated, in a supercell of 48 atoms whose images lie 9.6 Å apart. There, at one mean-value k-point, away from Γ, VASP relaxed 14 defect structures with PBEsol, and then, with r²SCAN+rVV10, the best at each charge that the defect held. A relaxation stops, often at its first step in the second functional, once it is predicted to gain under 4 meV more in the first or 8 meV in the second, and that gain is counted. One that runs out of steps may have up to 50 meV left. The size correction (after Kumagai and Oba) uses a static permittivity of 9.3 to 13.2 by axis.", "VASP then ran DD-RSH-CAM on four of the defect's structures and on the perfect cell, with the atoms held. Those are the states that were stable in r²SCAN or might become so, and the hybrid hasn't tested any other charge. The valence-band top is the perfect cell's highest level, moved by r²SCAN's step from its k-point to the true top, and the gap of 2.4 eV is DD-RSH-CAM's by our DFT code. These values leave out spin–orbit coupling, which narrows the ground state's gap by 0.09 eV. DD-RSH-CAM's share of exact exchange falls from 100% at short range to 18% at long range, which is the inverse of the crystal's electronic permittivity, and is half way between at 0.4 Å.", "The exact exchange is cut off at 7.9 Å, the radius of a sphere of the supercell's volume, but the nearest images lie only 9.6 Å apart. A bond's or an ion's electrons spread over an Å or two, so they partly exchange with their own copies, which lowers the valence band, and can put a level in DD-RSH-CAM too high in the gap by perhaps 0.2 eV.", "The remaining notes are on the crystal's structure and ground state.", "The gap in r²SCAN+rVV10 is typically 20 to 30% too narrow, by our tests."], "caution": "Some of these results are doubtful; see the notes after them.", "structure": {"cell": {"a": 4.803, "c": 8.586}, "sites": [["Ba", "2c", "1/3", "2/3", 0.25], ["Te", "2a", 0, 0, 0]], "relaxed_in": "r²SCAN+rVV10", "starting_structure": "a calculated one from the Alexandria database"}, "values": {"stable_charges": null, "transition_levels": null}, "ground_state": {"method": "r²SCAN+rVV10", "program": "our DFT code", "energy_above_hull_meV_per_atom": 79, "magnetic_order": "none"}, "notes_on_the_results": {"notes": ["Its levels in DD-RSH-CAM aren't settled, since the exact exchange reaches too far for a supercell of this shape.", "Counting from the valence-band top, the study from r²SCAN+rVV10's energies, in HSE06's gap of 2.0 eV, has (+1/0) at 0.33 eV; (0/−1) at 0.85 eV. That puts (+1/0) 1.68 eV and (0/−1) 1.16 eV below HSE06's conduction-band bottom.", "These further numbers aren't settled. By DD-RSH-CAM's own states, at +2, +1, 0 and −1, (+1/0) lies 0.72 eV above the valence-band top, and (0/−1) lies 0.96 eV above the valence-band top.", "The remaining notes are on the crystal's structure and ground state.", "The crystal lies 79 meV per atom above another structure of this formula, a measured one (COD 9008602) in space group Fm-3m."]}, "run_times": {"this_property": ["Our DFT code, r²SCAN DFPT permittivity and Born charges with their ground state (4 atoms, 144 k-points, 405-point k-mesh for the density and further k-points of its own for the field's response): 76 s on 4 vCPUs (Intel Xeon).", "Our DFT code, RPA@r²SCAN dielectric matrix at one q-point with its ground state (4 atoms, 4 k-points, 716 empty bands, 150 eV screening cutoff): 8 s on 16 vCPUs (Intel Xeon).", "Our DFT code, DD-RSH-CAM single point (4 atoms, 75 k-points): 21 s on 16 vCPUs (Intel Xeon).", "Our DFT code, DD-RSH-CAM's screened stand-in single point with band energies (4 atoms, 75 k-points, bands at 1 k-point): 12 s on 16 vCPUs (AMD EPYC).", "Our DFT code, r²SCAN single point, 2 runs (4 atoms): 4 s (75 k-points) and 5 s (320 k-points) on 4 vCPUs (AMD EPYC).", "Our DFT code, r²SCAN single point with band energies, 3 runs (4 atoms): from 5 s (75 k-points, bands at 19 k-points) to 7 s (144 k-points, bands at 4 k-points) on 4 vCPUs, summing to 19 s.", "Our DFT code, HSE06 single point with band energies (4 atoms, 75 k-points, bands at 1 k-point): 20 s on 16 vCPUs (Intel Xeon).", "Our DFT code, r²SCAN DFPT Γ-point phonons, permittivity and Born charges with their ground state (4 atoms, 144 k-points, 405-point k-mesh for the density and further k-points of its own for the field's response): 99 s on 4 vCPUs (Intel Xeon).", "pydefect, finite-size charge corrections, 17 runs: 2 to 4 s each on 4 vCPUs, summing to 46 s.", "Its runs, timed or not, include those on the perfect crystal, and the semilocal search for the defect's structures."]}}